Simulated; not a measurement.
{"formula": "Sr2GeI6", "space_group": "R-3m", "property": "refractive index and optical absorption", "method": {"name": "r²SCAN+rVV10 by independent particles, moved to HSE06's gap, without excitons, local fields, phonons or spin–orbit coupling", "program": "dft", "known_error": "In our tests on 54 crystals with direct gaps over 1.2 eV, it missed the refractive index measured below the gap by 3% on average, while Abbe numbers were about a quarter too high, and absorption near the edge was often only half the measured."}, "notes": ["Local fields would lower the index and the absorption most for light polarised perpendicular to its layers. In our tests on four layered semiconductors, that index less the one within the layers was 0.2 to 0.6 too high, so a large birefringence may be half the real one, and a small one many times too small or of the wrong sign. If p, d or f levels of I form a band edge, spin–orbit coupling mixes them, which can brighten a weak or forbidden transition, though not one that parity forbids, and can shrink the spread between polarisations.", "The onsets share the error of HSE06's gap. In our tests on 31 oxides and halides of Zn, Cd, Ga, In, Ge, Sn or Sb, HSE06's gap was nearly always narrower than the measured one, by 0.55 eV on average.", "Coordinates of k are in the reciprocal axes of the conventional cell.", "The remaining notes are on the crystal's structure and ground state.", "The gap of a halide in r²SCAN+rVV10 is typically 25 to 35% too narrow, by our tests."], "caution": "Some of these results are doubtful; see the notes after them.", "structure": {"cell": {"a": 4.546, "c": 62.953}, "sites": [["Sr", "6c", 0, 0, 0.4426], ["Ge", "3a", 0, 0, 0], ["I", "6c", 0, 0, 0.0789], ["I", "6c", 0, 0, 0.1937], ["I", "6c", 0, 0, 0.3079]], "relaxed_in": "r²SCAN+rVV10", "starting_structure": "a calculated one, made by putting other elements into a structure from the Materials Project or the Crystallography Open Database and relaxing it with the learned potential PET-OMat"}, "values": {"refractive_index_at_long_wavelengths": 2.16, "electronic_permittivity": 4.68, "refractive_index_at_589_nm": 2.3, "refractive_index_at_589_nm_by_polarisation": {"across c": 2.35, "along c": 2.21}, "birefringence_at_long_wavelengths": 0.1, "birefringence_at_589_nm": 0.139, "abbe_number": null, "onset_of_direct_absorption_at_1_per_μm_eV": 3.07, "onset_above_band_gap_eV": 0.71, "onset_of_direct_absorption_at_10_per_μm_eV": 3.56, "direct_absorption_at_589_nm_per_μm": 0, "efficiency_of_an_ideal_solar_cell_0.5_μm_thick_by_direct_absorption_percent": 3.6}, "ground_state": {"method": "r²SCAN+rVV10", "program": "dft", "energy_above_hull_meV_per_atom": 37, "magnetic_order": "none"}, "notes_on_the_results": {"notes": ["Every transition is moved up by 0.50 eV, which makes the least direct gap 2.83 eV, as in HSE06. The band gap in HSE06 is 2.36 eV, and without phonons nothing is absorbed between the two.", "The transition across r²SCAN+rVV10's least direct gap, at the zone-boundary point k = (0, 0, 1.5), is weak: its Kane energy 2|p|²/m is 0.30 eV, as a mean over polarisations (0.00 across c and 0.90 along c). The first transition at that point whose mean Kane energy is 1 eV or more lies 0.71 eV higher.", "Some polarisation reaches 1 per μm at 2.89 eV, and at 3.14 eV all of them do, a spread of 0.24 eV. By axis, it is first reached at 3.14 eV across c and 2.89 eV along c.", "Up to 10 eV, the mean ε₂, smoothed by 0.1 eV, has peaks of 7.1 at 4.4 eV, 5.4 at 5.3 eV and 6.3 at 8.4 eV.", "The mean index rises by 0.1251 from 656 to 486 nm, for an Abbe number of 10.4, which doesn't count, since with phonons the crystal would absorb some of that light across its indirect gap.", "Sunlight (AM1.5G) offers 8.0 mA/cm² above the band gap of 2.36 eV, of which a film 500 nm thick on a mirror, with no reflection at its front, absorbs 1.9 by direct transitions. With only the radiative loss of a perfect absorber with that gap, a film's efficiency would be 3.6%. With so indirect a gap a real film also absorbs with a phonon's help, as silicon does, and could be far more efficient.", "Spin–orbit coupling, which is left out, narrows the least direct gap by 0.26 eV, and may move the onsets by as much."]}, "run_times": {"this_property": ["HSE06 single point with band energies (9 atoms, 25 k-points, bands at 2 k-points): 21 s on 16 vCPUs (Intel Xeon).", "r²SCAN+rVV10 single point with independent-particle optics (9 atoms, 49 k-points, 141 bands, k·p interpolation between the k-points): 90 s on 4 vCPUs (Intel Xeon).", "r²SCAN+rVV10 single point with independent-particle optics (9 atoms, 49 k-points, 1 k-point for the optics, 31 empty bands): 46 s on 4 vCPUs (Intel Xeon).", "Together these used 15 vCPU-minutes."]}}